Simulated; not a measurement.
{"formula": "RbNaCdCl4", "space_group": "P2_1/m", "property": "relaxed structure and formation energy", "method": {"name": "r²SCAN+rVV10", "program": "dft"}, "notes": ["A learned potential took the relaxation's first steps, and DFT finished it. No distortion of lower symmetry was looked for, except any that an order of spins or orbitals brings, so the crystal may be unstable against one.", "The hull is built from a list of measured and predicted phases of these elements, in the same method. Most of those were relaxed by a learned potential and then loosely by DFT, which in a few left the potential's cell as it was.", "A label such as Cl1 counts that element's sites, in the structure's order.", "The formation energy is relative to bcc Rb, bcc Na, hcp Cd and Cl₂ molecules.", "Our list of phases has no other structure of this formula, so none was compared.", "The gap of a halide in r²SCAN+rVV10 is typically 25 to 35% too narrow, by our tests."], "structure": {"cell": {"a": 6.907, "b": 6.975, "c": 8.7, "beta": 106.44}, "sites": [["Rb", "2e", 0.228, 0.25, 0.0462], ["Na", "2e", 0.2011, 0.25, 0.5496], ["Cd", "2e", 0.7528, 0.25, 0.6623], ["Cl", "2e", 0.5027, 0.25, 0.4022], ["Cl", "2e", 0.5839, 0.25, 0.8746], ["Cl", "4f", -0.0138, 0.4931, 0.2857]], "relaxed_in": "r²SCAN+rVV10", "before_relaxation": {"source": "a calculated one from the Alexandria database", "space_group": "P2_1/m", "cell": {"a": 7.229, "b": 7.298, "c": 8.868, "beta": 106.59}, "sites": [["Rb", "2e", 0.2385, 0.25, 0.0491], ["Na", "2e", 0.1978, 0.25, 0.5497], ["Cd", "2e", 0.7452, 0.25, 0.6632], ["Cl", "2e", 0.4966, 0.25, 0.4076], ["Cl", "2e", 0.5584, 0.25, 0.8581], ["Cl", "4f", 0.0036, 0.5004, 0.2861]]}}, "values": {"formation_energy_eV_per_atom": -1.825, "energy_above_hull_meV_per_atom": 95, "cohesive_energy_eV_per_atom": 3.05, "band_gap_eV": 4.36, "gap_is_direct": false, "least_direct_gap_eV": 4.37, "density_g_per_cm3": 3.0, "volume_Å3_per_atom": 28.72, "magnetic_order": "none", "dimensions_of_bonding": 3, "is_polar": false, "nearest_neighbours_Å": {"Cd–Cl": 2.43, "Na–Cl": 2.74, "Rb–Cl": 3.14}, "neighbours": {"Rb": "8 Cl at 3.14 to 3.72 Å [1 more Cl at 4.27 Å]", "Na": "6 Cl (5 at 2.74 to 2.90 and 1 at 3.28 Å) [NaCl₆ trigonal prism]", "Cd": "4 Cl (1 at 2.43, 1 at 2.45 and 2 at 2.49 Å) [CdCl₄ tetrahedron, angles 92 to 117°]", "Cl1": "1 Cd at 2.43 Å, 1 Na at 2.74 Å and 1 Rb at 3.14 Å", "Cl2": "1 Cd at 2.45 Å, 3 Rb (1 at 3.22 and 2 at 3.72 Å) and 1 Na at 3.28 Å", "Cl3": "1 Cd at 2.49 Å, 2 Na at 2.83 and 2.90 Å and 2 Rb at 3.36 and 3.46 Å"}, "shortest_distances_of_other_pairs_Å": {"Na–Cd": 3.5, "Rb–Cd": 3.97}, "lowest_mixture_of_other_formulas": [{"formula": "RbCdCl3", "space_group": "Pnma", "share_of_atoms": 0.714, "formation_energy_eV_per_atom": -1.829, "structure_is_from": "the Materials Project"}, {"formula": "NaCl", "space_group": "Fm-3m", "share_of_atoms": 0.286, "formation_energy_eV_per_atom": -2.147, "structure_is_from": "the Materials Project"}], "energy_above_that_mixture_meV_per_atom": 95}, "notes_on_the_results": {"notes": ["Through its 6 Cl, Na shares edges with 2 Na and 2 Cd, and corners with 2 Cd. Through its 4 Cl, Cd shares edges with 2 Na, and corners with 2 Na. That count leaves out Rb.", "No moments survive from a start with parallel spins.", "The band gap is indirect, from a point near k = (0.2, 0, −0.33) to Γ. At their nearest, the two edges' k-points lie 0.27 Å⁻¹ apart. The least direct gap lies at Γ. Here k is in the reciprocal axes of the conventional cell."], "on_the_method": {"known_error": "On compounds with a large volume per atom in our tests, it missed measured formation enthalpies by 0.06 eV per atom and volumes by 1.7% on average. Its competing phases and elements may have used any of our builds. Put on one zero, their energies agreed within 0.13 meV per atom in nine of ten, but about one magnetic run in fifty ended in another state."}}, "run_times": {"relaxation_and_ground_state": ["The learned potential PET-MAD, first guess at the structure, which DFT may not use (14 atoms): 18 s on 4 vCPUs (AMD EPYC).", "r²SCAN+rVV10 single point (14 atoms, 24 k-points, spin-polarised): 24 s on 4 vCPUs (Intel Xeon).", "r²SCAN+rVV10 single point (14 atoms, 96 k-points): 16 s on 16 vCPUs (Intel Xeon).", "r²SCAN+rVV10 relaxation (14 atoms, 24 k-points, 7 steps): 18 s on 16 vCPUs (Intel Xeon).", "r²SCAN+rVV10 single point with band energies (14 atoms, 24 k-points, bands at 76 k-points): 7 s on 16 vCPUs (AMD EPYC).", "r²SCAN+rVV10 single point with band energies (14 atoms, 24 k-points, bands at 16 k-points): 22 s on 4 vCPUs (Intel Xeon).", "Together these used 15 vCPU-minutes."]}}